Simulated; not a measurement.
{"formula": "Cu2TcI6", "space_group": "R-3", "property": "relaxed structure and formation energy", "method": {"name": "r²SCAN+rVV10", "program": "our DFT code", "known_error": "On layered crystals in our tests, it missed measured formation enthalpies by 0.08 eV per atom and volumes by 1.9% on average. Its competing phases and elements may have used any of our builds. Put on one zero, their energies agreed within 0.13 meV per atom in nine of ten, but about one magnetic run in fifty ended in another state."}, "notes": ["DFT took every step of the relaxation. No distortion of lower symmetry was looked for, except any that an order of spins or orbitals brings, so the crystal may be unstable against one.", "The values with spin–orbit coupling rest on a further run, with no atom moved and the spins started along c. All the others leave it out. In our tests on six compounds, our DFT code and VASP differed by 0.01 eV per atom on average in the coupling's effect on the formation energy.", "The hull is built from a list of measured and predicted phases of these elements, in the same method. Most of those were relaxed by a learned potential and then loosely by DFT, which in a few left the potential's cell as it was.", "In our tests the cohesive energies of 22 transition metals missed by 0.4 eV per atom on average, and a compound carries its elements' errors in proportion.", "The density takes Tc's mass number as 98.", "The formation energy is relative to fcc Cu, hcp Tc and solid I₂.", "Our list of phases has no other structure of this formula, so none was compared.", "r²SCAN binds monovalent Cu in halides too weakly against divalent Cu and the metal, by 0.3 to 0.5 eV for each Cu atom in our tests against measurement. So it makes the real CuCl, CuBr and CuI unstable, and halides with less Cu too stable.", "Technetium has no stable isotope, so this crystal is radioactive.", "Its gap is called direct or indirect in the zone of the magnetic cell, which is twice as large as the crystal's primitive cell and folds its bands.", "Its band edges weren't searched for again with spin–orbit coupling, so its gap with that may be too wide. Its two gaps alone don't show whether spin–orbit coupling has inverted the bands.", "Without a U, the gap in r²SCAN+rVV10 of a compound with moments on an open d shell can be several times too narrow.", "With spin–orbit coupling a gap in r²SCAN+rVV10 is usually too narrow, unless the bands are inverted, so it needn't be nearer the real one than the gap without.", "r²SCAN+rVV10 can choose the wrong magnetic order, or give one to a crystal that really has none."], "caution": "Some of these results are doubtful; see the notes after them.", "structure": {"cell": {"a": 7.046, "c": 19.905}, "sites": [["Cu", "6c", 0, 0, 0.2615], ["Tc", "3a", 0, 0, 0], ["I", "18f", 0.0161, 0.3224, 0.081]], "relaxed_in": "r²SCAN+rVV10", "before_relaxation": {"source": "a calculated one, made by putting other elements into a structure from the Materials Project or the Crystallography Open Database and relaxing it with the learned potential PET-OMat", "space_group": "R-3", "cell": {"a": 7.222, "c": 21.448}, "sites": [["Cu", "6c", 0, 0, 0.2684], ["Tc", "3a", 0, 0, 0], ["I", "18f", 0.002, 0.3086, 0.076]]}}, "values": {"formation_energy_eV_per_atom": -0.185, "energy_above_hull_meV_per_atom": 27, "cohesive_energy_eV_per_atom": 2.81, "band_gap_eV": 0.46, "gap_is_direct": false, "least_direct_gap_eV": 0.5, "density_g_per_cm3": 5.74, "volume_Å3_per_atom": 31.7, "magnetic_order": "antiferromagnetic", "kind_of_order_is_decided_in_this_method": true, "net_moment_μB_per_formula_unit": 0.0, "formation_energy_with_spin_orbit_eV_per_atom": -0.172, "band_gap_with_spin_orbit_eV": 0.26, "dimensions_of_bonding": 2, "is_polar": false, "nearest_neighbours_Å": {"Cu–I": 2.51, "Tc–I": 2.74}, "neighbours": {"Cu": "3 I at 2.51 Å [CuI₃ trigonal plane]", "Tc": "6 I at 2.74 Å [TcI₆ octahedron]", "I": "1 Cu at 2.51 Å and 1 Tc at 2.74 Å (Cu–I–Tc 110°)"}, "lowest_mixture_of_other_formulas": [{"formula": "Cu3I4", "space_group": "P-43m", "share_of_atoms": 0.518, "formation_energy_eV_per_atom": -0.217, "structure_is_from": "OQMD"}, {"formula": "TcI4", "space_group": "Pbca", "share_of_atoms": 0.463, "formation_energy_eV_per_atom": -0.215, "structure_is_by_analogy": true}, {"formula": "Tc", "share_of_atoms": 0.018}], "energy_above_that_mixture_meV_per_atom": 27}, "notes_on_the_results": {"notes": ["Through its 3 I, Cu shares corners with 3 Tc. Through its 6 I, Tc shares corners with 6 Cu.", "The strongest bonds, judged by their lengths, form layers, and the shortest contact between those is I–I at 4.13 Å.", "Started from a learned potential's guess instead, DFT relaxes the crystal into another form, which isn't clearly lower.", "In its magnetic order, a distortion shifts atoms by up to 0.01 Å, which is averaged out in the structure that is given."]}, "run_times": {"relaxation_and_ground_state": ["Our DFT code, r²SCAN+rVV10 single point, 9 runs (9 atoms): from 10 s (4×4×4 k-mesh, light settings) to 34 s (100 k-points, spin-polarised, light settings) on 4 vCPUs (Intel Xeon), summing to 3.0 min.", "Our DFT code, r²SCAN+rVV10 single point, 23 runs (spin-polarised): from 4 s (9 atoms, 128 k-points, light settings) to 43 s (18 atoms, 64 k-points, light settings) on 16 vCPUs, summing to 5.8 min.", "Our DFT code, r²SCAN+rVV10 relaxation, 10 runs (spin-polarised): from 4 s (9 atoms, 50 k-points, 2 steps) to 5.6 min (18 atoms, 216 k-points, 5 steps) on 16 vCPUs, summing to 10 min.", "Our DFT code, r²SCAN+rVV10 single point with band energies, 3 runs (18 atoms, spin-polarised): from 31 s (24 k-points, bands at 10 k-points) to 61 s (100 k-points, bands at 146 k-points) on 16 vCPUs, summing to 2.1 min.", "Our DFT code, r²SCAN+rVV10+SOC single point with band energies (18 atoms, 24 k-points, bands at 10 k-points): 37 s on 16 vCPUs (AMD EPYC).", "Together these used 5.2 vCPU-hours."]}}